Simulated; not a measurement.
{"formula": "PtSnSe", "space_group": "Pca2_1", "property": "Seebeck coefficient against doping and temperature", "of": {"carriers": "electrons"}, "method": {"name": "Boltzmann equation at a constant relaxation time, on HSE06's bands with spin–orbit coupling, as our own script fitted them to its levels and r²SCAN's", "program": "The DFT code and BoltzTraP2 26.3.1", "known_error": "In our tests on 16 doped crystals with gaps under 1 eV in r²SCAN, it missed 66 measured coefficients by 20 μV/K in the median, and nine in ten by under 70."}, "notes": ["BoltzTraP2 interpolated the bands from 533 k-points that symmetry leaves distinct, and misses further points near the edges by about 3 meV.", "Each mass is that of one parabolic band with as many electrons and the same conductivity or Seebeck coefficient. Those are of the electrons alone, and count the undoped crystal's own among them.", "The values without an axis are for grains of all orientations side by side.", "While one sign of carrier conducts, the coefficient depends on how the relaxation time changes with energy, and not on its length. The second set of values has scattering in proportion to the density of states, which in doped crystals missed measurements by more, nearly always falling short, and sometimes had the wrong sign.", "Doping only moves the Fermi level in the static crystal's bands, which is crude at 10²¹ per cm³. Phonon drag and polarons are left out, and whether the crystal can be so doped or so heated isn't calculated."], "caution": "Some of these results are doubtful; see the notes after them.", "values": {"net_doping_per_cm3": [1e+18, 1e+19, 1e+20, 1e+21], "seebeck_coefficient_microvolt_per_K": {"300 K": [-362, -189, -85, -32], "600 K": [-498, -312, -158, -63], "900 K": [-249, -377, -217, -93]}, "seebeck_coefficient_with_scattering_by_density_of_states_microvolt_per_K": {"300 K": [-279, -103, -3, -5], "600 K": [-387, -197, -51, -11], "900 K": [-352, -266, -101, -21]}, "seebeck_coefficient_by_axis_microvolt_per_K": {"a": {"300 K": [-363, -189, -82, -32], "600 K": [-498, -310, -155, -64], "900 K": [-323, -379, -215, -94]}, "b": {"300 K": [-364, -191, -90, -35], "600 K": [-501, -320, -167, -68], "900 K": [-86, -373, -228, -98]}, "c": {"300 K": [-361, -187, -86, -28], "600 K": [-498, -310, -155, -58], "900 K": [-337, -378, -212, -87]}}, "conductivity_over_relaxation_time_1e18_per_ohm_m_s": {"300 K": [0.16, 1.5, 12, 64], "600 K": [0.12, 1.2, 10, 62], "900 K": [0.27, 1.0, 8.7, 59]}, "conductivity_over_relaxation_time_by_axis_1e18_per_ohm_m_s": {"a": {"300 K": [0.15, 1.5, 11, 61], "600 K": [0.12, 1.2, 9.8, 59], "900 K": [0.24, 0.97, 8.4, 56]}, "b": {"300 K": [0.12, 1.2, 9.2, 60], "600 K": [0.099, 0.95, 8.2, 58], "900 K": [0.27, 0.84, 7.3, 55]}, "c": {"300 K": [0.19, 1.9, 14, 72], "600 K": [0.15, 1.5, 12, 70], "900 K": [0.3, 1.2, 10, 66]}}, "undoped_seebeck_coefficient_microvolt_per_K": {"600 K": -196, "900 K": -120}, "undoped_seebeck_coefficient_with_scattering_by_density_of_states_microvolt_per_K": {"600 K": -522, "900 K": -341}, "undoped_seebeck_coefficient_by_axis_microvolt_per_K": {"a": {"600 K": -340, "900 K": -222}, "b": {"600 K": 92, "900 K": 75}, "c": {"600 K": -373, "900 K": -244}}, "undoped_conductivity_over_relaxation_time_1e18_per_ohm_m_s": {"600 K": 0.013, "900 K": 0.24}, "undoped_conductivity_over_relaxation_time_by_axis_1e18_per_ohm_m_s": {"a": {"600 K": 0.012, "900 K": 0.2}, "b": {"600 K": 0.014, "900 K": 0.26}, "c": {"600 K": 0.014, "900 K": 0.24}}, "undoped_carriers_of_each_sign_per_cm3": {"600 K": 7.2e+16, "900 K": 1.6e+18}, "fermi_level_above_the_conduction_band_bottom_eV": {"300 K": [-0.04, 0.04, 0.16, 0.4], "600 K": [-0.15, -0.03, 0.12, 0.39], "900 K": [-0.25, -0.12, 0.07, 0.37]}, "conductivity_mass_in_electron_masses": {"300 K": [0.18, 0.19, 0.24, 0.44], "600 K": [0.23, 0.23, 0.28, 0.45], "900 K": [0.29, 0.29, 0.32, 0.48]}, "seebeck_mass_in_electron_masses": {"300 K": [0.36, 0.4, 0.65, 1.1], "600 K": [0.54, 0.56, 0.71, 1.1], "900 K": [0.7, 0.71, 0.8, 1.1]}, "highest_power_factor_over_relaxation_time_1e10_W_per_m_K2_s": {"300 K": 8.5, "600 K": 27, "900 K": 53}, "doping_at_that_power_factor_per_cm3": {"300 K": 1e+20, "600 K": 3e+20, "900 K": 6e+20}, "seebeck_coefficient_at_that_power_factor_microvolt_per_K": {"300 K": -79, "600 K": -108, "900 K": -118}, "with_a_coefficient_of_at_least_100_microvolt_per_K": {"highest_power_factor_over_relaxation_time_1e10_W_per_m_K2_s": {"300 K": 8.1}, "doping_at_that_power_factor_per_cm3": {"300 K": 6e+19}, "seebeck_coefficient_at_that_power_factor_microvolt_per_K": {"300 K": -100}}, "gap_of_these_bands_eV": 0.67}, "structure": {"cell": {"a": 6.319, "b": 6.335, "c": 6.297}, "sites": [["Pt", "4a", 0.0009, 0.2457, 0], ["Sn", "4a", 0.1207, 0.6276, 0.1201], ["Se", "4a", 0.1223, 0.1286, 0.3783]], "relaxed_in": "r²SCAN", "starting_structure": "a calculated one from the Materials Cloud three-dimensional crystals database, as copied in the data set Massive Atomic Diversity"}, "ground_state": {"method": "r²SCAN", "program": "dft", "energy_above_hull_meV_per_atom": 0, "magnetic_order": "none"}, "notes_on_the_results": {"notes": ["The bands are r²SCAN's, corrected by a fit to HSE06's own levels at 38 k-points. Near the edges the fit misses a point that is left out of it by about 7 meV, on average.", "The bands have a gap of 0.67 eV, against a gap of 0.45 eV in r²SCAN with spin–orbit coupling.", "Within 0.3 eV of their bottom, the conduction bands have minima at a point near k = (0.4, 0.5, 0.38) (4 valleys, in one spin–orbit branch), at a point near k = (0.4, 0.5, 0.37) (4 valleys, in one spin–orbit branch, 0.06 eV higher), at a point near k = (0, 0.1, 0) (2 valleys, 0.14 eV higher) and at Γ (one valley, 0.27 eV higher). Here k is in the reciprocal axes of the conventional cell. Valleys with a barrier of under 15 meV between them count as one. Where the coupling parts the spins, a valley that is named for a point may lie beside it.", "The undoped crystal's own electrons and holes change the coefficient by 10 μV/K or more up to 10¹⁹ per cm³ at 900 K, and the second set's often at heavier doping and lower temperature too. Those values hang on the gap, and on giving electrons and holes the same relaxation time.", "The undoped values hang on the gap, and the coefficient above all on the assumption that electrons and holes have the same relaxation time. At 600 K they hold only for a perfect crystal, since a real one's defects can outnumber so few carriers. At 300 K the gap is too wide for the sums to give them.", "The highest power factor is sought among the dopings of 10¹⁷ to 10²¹ per cm³ that give the coefficient the carriers' own sign, and leave the Fermi level within 0.5 eV of the gap. At 300 K its coefficient is under 100 μV/K in size, so the carriers' own conduction of heat would leave a poor thermoelectric.", "The remaining notes are on the crystal's structure and ground state.", "In r²SCAN, a gap as narrow as this crystal's is often half the real one, or less."]}, "run_times": {"this_property": ["r²SCAN+SOC single point with band energies, 13 runs (12 atoms, 96 k-points): from 33 s (bands at 8 k-points) to 88 s (bands at 67 k-points) on 16 vCPUs (AMD EPYC), summing to 13 min.", "Gaussian-process model of a hybrid's correction to the bands, 3 runs: 2 to 3 s each on 4 vCPUs (AMD EPYC), summing to 8 s.", "HSE06+SOC single point with band energies, 5 runs (12 atoms, 3×3×3 k-mesh, bands at 6 k-points, light settings): 2.2 to 3.1 min each on 32 vCPUs (AMD EPYC), summing to 12 min.", "BoltzTraP2, band interpolation and Boltzmann transport (12 atoms, 20 bands, 533 irreducible k-points): 15 s on 4 vCPUs (AMD EPYC).", "BoltzTraP2, band interpolation and search for valleys (12 atoms, 20 bands, 533 irreducible k-points): 12 s on 4 vCPUs (AMD EPYC).", "Together these used 10 vCPU-hours."]}}